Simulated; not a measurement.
{"formula": "AgAu7Ga2Sn2", "space_group": "I4/mmm", "property": "Bader charges", "method": {"name": "r²SCAN, with Bader's analysis of the density", "program": "our DFT code", "known_error": "In our tests on over 100 crystals, our DFT code's and VASP's mean charges of an element differed by 0.01 e in the median, and by about 0.3 e at most, in perchlorates, where our DFT code's match a calculation with all the electrons."}, "notes": ["Sites are numbered by element in the order of the structure's list, and are given only where an element's atoms differ by 0.05 e or more.", "A Bader charge is not an oxidation state: in a salt it's usually smaller, and in an alloy it also counts how the atoms share the space.", "Our own script averages the atoms' charges, and gives any maximum of the density on a bond between two like atoms of a non-metal or metalloid to those atoms.", "Electrons between the atoms, as in an electride, count as an atom's unless the density has a maximum there.", "The values leave out spin–orbit coupling."], "values": {"mean_charges_e": {"Ag": 0.27, "Au": -0.44, "Ga": 0.69, "Sn": 0.71}, "charges_of_unlike_sites_e": {"Au1": -0.18, "Au2": -0.88, "Au3": -0.29}, "mean_basin_volumes_Å3": {"Ag": 15.4, "Au": 22.4, "Ga": 18.2, "Sn": 23.1}}, "structure": {"cell": {"a": 3.961, "c": 32.456}, "sites": [["Ag", "2a", 0, 0, 0], ["Au", "2b", 0, 0, 0.5], ["Au", "4e", 0, 0, 0.301], ["Au", "8g", 0, 0.5, 0.0694], ["Ga", "4e", 0, 0, 0.3775], ["Sn", "4e", 0, 0, 0.2138]], "relaxed_in": "r²SCAN", "starting_structure": "a calculated one from the Alexandria database"}, "ground_state": {"method": "r²SCAN", "program": "our DFT code", "energy_above_hull_meV_per_atom": 67, "magnetic_order": "none"}, "notes_on_the_results": {"notes": ["The remaining notes are on the crystal's structure and ground state.", "The crystal's relaxation began in space group C2/m with 12 atoms in the primitive cell, and ended within 0.03 Å of the higher symmetry of space group I4/mmm."]}, "run_times": {"this_property": ["Our DFT code, r²SCAN single point with Bader charges (12 atoms, 405 k-points): 39 s on 16 vCPUs (Intel Xeon)."]}}